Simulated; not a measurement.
{"formula": "Ca8Ag2Ga", "space_group": "C2/m", "property": "Bader charges", "method": {"name": "r²SCAN, with Bader's analysis of the density", "program": "our DFT code", "known_error": "In our tests on over 100 crystals, our DFT code's and VASP's mean charges of an element differed by 0.01 e in the median, and by about 0.3 e at most, in perchlorates, where our DFT code's match a calculation with all the electrons."}, "notes": ["Sites are numbered by element in the order of the structure's list, and are given only where an element's atoms differ by 0.05 e or more.", "A Bader charge is not an oxidation state: in a salt it's usually smaller, and in an alloy it also counts how the atoms share the space.", "Our own script averages the atoms' charges, and gives any maximum of the density on a bond between two like atoms of a non-metal or metalloid to those atoms."], "caution": "Some of these results are doubtful; see the notes after them.", "values": {"mean_charges_e": null}, "structure": {"cell": {"a": 18.828, "b": 5.28, "c": 7.416, "beta": 107.34}, "sites": [["Ca", "4i", 0.0923, 0, 0.4419], ["Ca", "4i", 0.166, 0, 0.9662], ["Ca", "4i", 0.2961, 0, 0.6842], ["Ca", "4i", 0.4681, 0, 0.2032], ["Ag", "4i", 0.3154, 0, 0.2925], ["Ga", "2a", 0, 0, 0]], "relaxed_in": "r²SCAN", "starting_structure": "a calculated one from the Alexandria database"}, "ground_state": {"method": "r²SCAN", "program": "our DFT code", "energy_above_hull_meV_per_atom": 46, "magnetic_order": "none"}, "notes_on_the_results": {"notes": ["A run for this analysis departs from the ground state's: a moment differs by 0.26 μB. So one of the two isn't converged, or they are in different states. For that reason its figures, which follow, don't count as the crystal's values.", "Bader charges, in e, as each element's mean: Ca +1.15, Ag −2.95 and Ga −3.27.", "Where an element's atoms differ, their charges by site are: Ca1 +1.04, Ca2 +1.22, Ca3 +1.13 and Ca4 +1.20.", "The atoms' regions have mean volumes, in Å³, of: Ca 20.0, Ag 62.4 and Ga 67.5.", "The remaining notes are on the crystal's structure and ground state.", "No moments are counted, by the atomic spheres and the net moment, but the run that gives the ground state's energy is spin-polarised, which the real crystal may not be. Its spin density's absolute value adds up to 0.07 μB per atom. Other results here may be for a state without spin."]}, "run_times": {"this_property": ["Our DFT code, r²SCAN single point with Bader charges, 2 runs (11 atoms, 240 k-points, spin-polarised): 95 s to 4.4 min each on 16 vCPUs (AMD EPYC)."]}}